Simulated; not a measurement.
{"formula": "K3GdCl6", "space_group": "P2_1/c", "property": "electric field gradients and quadrupole couplings", "method": {"name": "r²SCAN+rVV10", "program": "dft", "known_error": "In our tests on 74 crystals, none a known magnet or with a U, 83 quadrupole couplings lay typically 10% from the measured ones, but small ones can be far off, and in four salts with nearly degenerate d orbitals Fe's Mössbauer splittings were mostly 1.6 to 3 times too large."}, "notes": ["The gradients are for atoms at rest. Vzz is the tensor's principal value of largest size. A coupling is the size of eQVzz/h, for the isotope's tabulated quadrupole moment Q (Stone, IAEA, INDC(NDS)-0833, 2021). A site's number counts its element's sites in the structure's order.", "Spin–orbit coupling is left out, which can move the gradients at and beside Gd. In our tests it moved some heavy elements' by next to nothing, and Bi's in Bi₂Se₃ by over half.", "The gradient at Gd is less sure than the known error says: in our tests on three metals, Gd's was 0.4 to 1.6 times the measured one.", "The gradients are those of the magnetic state, whose order, uneven filling of the orbitals or slight distortion can give a site a gradient or an asymmetry that the structure's symmetry forbids. Where it makes a site's atoms differ, the largest is given. An NQR line leaves out the hyperfine field of that order, which would split it.", "The remaining notes are on the crystal's structure and ground state.", "The gap of a halide in r²SCAN+rVV10 is typically 25 to 35% too narrow, by our tests.", "r²SCAN+rVV10 can choose the wrong magnetic order, or give one to a crystal that really has none."], "caution": "Some of these results are doubtful; see the notes after them.", "values": {"sites": {"K1": {"Vzz_1e21_V_per_m2": 0.65, "asymmetry": 0.92, "isotope": "39K", "quadrupole_coupling_size_MHz": 0.948, "highest_NQR_line_MHz": 0.537}, "K2": {"Vzz_1e21_V_per_m2": 1.07, "asymmetry": 0.91, "isotope": "39K", "quadrupole_coupling_size_MHz": 1.56, "highest_NQR_line_MHz": 0.882}, "Gd": {"Vzz_1e21_V_per_m2": 1.8, "asymmetry": 0.79, "isotope": "155Gd", "quadrupole_coupling_size_MHz": 55.2, "highest_NQR_line_MHz": 30.3}, "Cl1": {"Vzz_1e21_V_per_m2": 2.47, "asymmetry": 0.48, "Vzz_axis": "towards a neighbouring Gd", "isotope": "35Cl", "quadrupole_coupling_size_MHz": 4.88, "highest_NQR_line_MHz": 2.53}, "Cl2": {"Vzz_1e21_V_per_m2": 3.46, "asymmetry": 0.51, "Vzz_axis": "towards a neighbouring Gd", "isotope": "35Cl", "quadrupole_coupling_size_MHz": 6.83, "highest_NQR_line_MHz": 3.56}, "Cl3": {"Vzz_1e21_V_per_m2": 2.7, "asymmetry": 0.59, "Vzz_axis": "towards a neighbouring Gd", "isotope": "35Cl", "quadrupole_coupling_size_MHz": 5.33, "highest_NQR_line_MHz": 2.82}}}, "structure": {"cell": {"a": 7.268, "b": 7.93, "c": 12.537, "beta": 123.03}, "sites": [["K", "2a", 0, 0, 0], ["K", "4e", 0.2098, 0.084, 0.7435], ["Gd", "2d", 0.5, 0, 0.5], ["Cl", "4e", 0.1439, 0.1736, 0.4433], ["Cl", "4e", 0.2614, 0.716, 0.4233], ["Cl", "4e", 0.4032, 0.0587, 0.2655]], "relaxed_in": "r²SCAN+rVV10", "starting_structure": "a calculated one from the Open Quantum Materials Database"}, "ground_state": {"method": "r²SCAN+rVV10", "program": "dft", "energy_above_hull_meV_per_atom": 28, "magnetic_order": "ferromagnetic", "kind_of_order_is_decided_in_this_method": false}, "notes_on_the_results": {"notes": ["By Löwdin's projections, Cl1's p orbital along the axis of Vzz holds 1.83 electrons, and the two across it 1.90 each on average; Cl2's p orbital along the axis of Vzz holds 1.82 electrons, and the two across it 1.90 each on average; Cl3's p orbital along the axis of Vzz holds 1.82 electrons, and the two across it 1.90 each on average. These counts move charge from anions to cations, so they compare only between sites with like neighbours, and to about 0.03 electron. In our tests an imbalance of under 0.2 electron followed the gradient poorly.", "Where the asymmetry is near 1, Vzz's sign and axis say little.", "The remaining notes are on the crystal's structure and ground state.", "Another structure of this formula, one from the Materials Project in space group P2_1/c too but with its atoms arranged differently, lies 5 meV per atom below the crystal.", "The magnetic order is undecided, since the lowest states are too close to rank with confidence. The spins lie 7.3 Å or more apart and hardly couple, so they would be paramagnetic at all but the lowest temperatures.", "The gap depends on the order: in r²SCAN+rVV10 and on the same k-points, another state, with opposed spins and no net moment, has a gap that is 0.06 eV wider."]}, "run_times": {"this_property": ["r²SCAN+rVV10 single point with electric field gradients (20 atoms, 72 k-points, spin-polarised): 70 s on 16 vCPUs (Intel Xeon).", "r²SCAN+rVV10 single point (20 atoms, 72 k-points, spin-polarised): 1.7 min on 16 vCPUs (Intel Xeon).", "Together these used 46 vCPU-minutes."]}}